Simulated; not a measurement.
{"formula": "Sr3Fe2PtO9", "space_group": "P-3m1", "property": "electric field gradients and quadrupole couplings", "method": {"name": "r²SCAN+U (U = 2.5 eV on Fe)", "program": "dft", "known_error": "In our tests on 74 crystals, none a known magnet or with a U, 83 quadrupole couplings lay typically 10% from the measured ones, but small ones can be far off, and in four salts with nearly degenerate d orbitals Fe's Mössbauer splittings were mostly 1.6 to 3 times too large."}, "notes": ["The gradients are for atoms at rest. Vzz is the tensor's principal value of largest size. A coupling is the size of eQVzz/h, for the isotope's tabulated quadrupole moment Q (Stone, IAEA, INDC(NDS)-0833, 2021). A site's number counts its element's sites in the structure's order.", "Spin–orbit coupling is left out, which can move the gradients at and beside Pt. In our tests it moved some heavy elements' by next to nothing, and Bi's in Bi₂Se₃ by over half.", "The gradients are those of the magnetic state, whose order, uneven filling of the orbitals or slight distortion can give a site a gradient or an asymmetry that the structure's symmetry forbids. Where it makes a site's atoms differ, the largest is given. An NQR line leaves out the hyperfine field of that order, which would split it.", "The remaining notes are on the crystal's structure and ground state.", "The magnetic orders were compared without spin–orbit coupling, which is strong on Pt, and can change which is lowest.", "r²SCAN+U can choose the wrong magnetic order, or give one to a crystal that really has none."], "caution": "Some of these results are doubtful; see the notes after them.", "values": {"sites": {"Sr1": {"Vzz_1e21_V_per_m2": 1.39, "asymmetry": 0.0, "isotope": "87Sr", "quadrupole_coupling_size_MHz": 10.2, "highest_NQR_line_MHz": 1.71}, "Sr2": {"Vzz_1e21_V_per_m2": -0.41, "asymmetry": 0.0, "isotope": "87Sr", "quadrupole_coupling_size_MHz": 3.0, "highest_NQR_line_MHz": 0.5}, "Fe": {"Vzz_1e21_V_per_m2": -0.16, "asymmetry": 0.0}, "Pt": {"Vzz_1e21_V_per_m2": null}, "O1": {"Vzz_1e21_V_per_m2": 11.7, "asymmetry": 0.02, "Vzz_axis": "towards a neighbouring Fe", "isotope": "17O", "quadrupole_coupling_size_MHz": 7.22, "highest_NQR_line_MHz": 2.16}, "O2": {"Vzz_1e21_V_per_m2": 13.3, "asymmetry": 0.01, "Vzz_axis": "along its bonds to Fe and Pt", "isotope": "17O", "quadrupole_coupling_size_MHz": 8.25, "highest_NQR_line_MHz": 2.48}}}, "structure": {"cell": {"a": 5.523, "c": 6.797}, "sites": [["Sr", "1a", 0, 0, 0], ["Sr", "2d", "1/3", "2/3", 0.3313], ["Fe", "2d", "1/3", "2/3", 0.8394], ["Pt", "1b", 0, 0, 0.5], ["O", "3e", 0.5, 0, 0], ["O", "6i", 0.1675, 0.8325, 0.6679]], "relaxed_in": "r²SCAN+U (U = 2.5 eV on Fe)", "starting_structure": "a calculated one from the Alexandria database"}, "ground_state": {"method": "r²SCAN+U", "program": "dft", "energy_above_hull_meV_per_atom": 24, "magnetic_order": "ferromagnetic", "kind_of_order_is_decided_in_this_method": false}, "notes_on_the_results": {"notes": ["In 10²¹ V/m², Vzz comes out as −2.06 (asymmetry 0.00) at Pt. That isn't given as a value, since it's what is left of large parts that cancel, on which our codes have disagreed.", "By Löwdin's projections, O1's p orbital along the axis of Vzz holds 1.50 electrons, and the two across it 1.76 each on average; O2's p orbital along the axis of Vzz holds 1.47 electrons, and the two across it 1.76 each on average. These counts move charge from anions to cations, so they compare only between sites with like neighbours, and to about 0.03 electron. In our tests such counts followed large changes of a gradient, but not always those of about 10%.", "At Sr1, Sr2 and Fe, a coarser mesh of k-points may change the gradient by up to a quarter, or by 0.04 × 10²¹ V/m² where it is small.", "The remaining notes are on the crystal's structure and ground state.", "The magnetic order is undecided, since the lowest states are too close to rank with confidence.", "The electrons with a U may settle in several states, and this is the lowest that a search found in this cell.", "The ground state's Fermi level lies about 0.7 eV below a gap of about 0.6 eV, with 2 holes between them for every 15 atoms.", "The crystal comes out as a metal with its U, which suits insulators: a U favours moments, and an order of charges or orbitals that would open a gap can be missed."]}, "run_times": {"this_property": ["r²SCAN+U single point with electric field gradients, 2 runs (15 atoms, spin-polarised): 22 s (486 k-points) and 43 s (1,152 k-points) on 16 vCPUs (AMD EPYC).", "r²SCAN+U single point (15 atoms, 486 k-points, spin-polarised): 29 s on 16 vCPUs (AMD EPYC).", "Together these used 25 vCPU-minutes."]}}